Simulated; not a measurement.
{"film": "amorphous Y₂Si₂O₇", "gas": "He", "method": "Plane-wave PAW DFT in VASP 6.6.1, at Γ, in fixed periodic cells with one neutral molecule or atom of the gas. The learned potential PET-MAD-S 1.6, with D3, proposed the sites and paths, and chose the optimiser's steps. Any structure here was then relaxed on r²SCAN+rVV10's own forces, with a cutoff of 400 eV and VASP's standard PAW datasets for most non-metals. Those settings also gave the vibrations, and leave multiple bonds such as N₂'s about 1% too long. Energies are single points at those structures, with more accurate datasets and a cutoff of 600 eV, in r²SCAN+rVV10, rev-vdW-DF2, PBE0-D3(BJ) and r²SCAN. The last lacks long-range dispersion, and any of them may prefer another site or path than the first's. Spin is assumed to be absent. Energies have no zero-point or thermal term, unless they say so.", "cells": "The film is modelled by 5 periodic cells, with no surface, which were chosen from 8 for a low energy and a wide gap. They were quenched from the melt, with springs to keep hot anions from pairing: 5 by the learned potential NEP89, under 1 GPa, at a median of about 9 K/ps. The learned potential PET-MAD-S 1.6 then annealed each briefly and kept whichever of 210 or more local disturbances lowered it, and r²SCAN+rVV10 relaxed it to zero stress. This case tried 5 of them, with their atoms relaxed again in VASP.", "check_against_measurements": "This case has no verdict of its own. r²SCAN+rVV10's medians, with zero-point energy, were compared with measurements by marks that were set beforehand. Plain, melt-quenched amorphous SiO₂ passes, against silica glass. For He, Ne, H₂, O₂, Ar and N₂ the barriers to diffusion are off by 0.11 eV (14%) on average, and the permeabilities, at 200 to 1,000 °C, by a factor of 5. With Kr too, the permeabilities' activation energies are off by 0.16 eV (19%). Ar's barriers are too high, and O₂'s and N₂'s too low. SiO₂ of ordinary density that was built by bond switching is too open: its permeabilities are about 30 times too high, and their activation energies just miss their mark of 25%. A looser set of four barriers to diffusion, whose real films may differ from these cells, is off by 44%, and misses its mark of 35%. He's in amorphous ZrSiO₄ is within 1%, and water's is too low by under 10% in SiO₂ and by about a quarter in porous SiCOH, but H₂'s in hydrogenated carbon is six times too high. Against membranes that probably have pores or defects, with no mark, the activation energies of He and H₂ in SiC:H are six to eight times too high, and in the most methylated SiCOH, He's is about 20% too high and CO₂'s a third of the measured one. So a deposited film may pass a gas far more easily than these cells do.", "known_errors": "These are of the barrier to permeation in r²SCAN+rVV10, with percentages of the values' mean size. A case's cells scatter by 0.42 eV (37%) on average, as a standard deviation, so a median of five is itself rough. In cells of 22 films, nearly all of light elements, eight k-points or single points in a second code (our DFT code) each moved it by under 0.01 eV (under 1%) on average. Relaxing at the final settings moved it by 0.02 eV (1%), mostly through one cell that fell by a fifth. In the learned potential, eight copies of the cell with one molecule lowered it by 0.04 eV (3%) on average, and by up to 0.12 eV, in the 20 that converged. A harder search from another seed gave the same value, to 0.03 eV, in 24 of 28 cells, a lower one in two, a higher one in one, and no path in one. ", "film_alone": {"atoms_in_a_cell": {"O": 70, "Si": 20, "Y": 20}, "density_g_per_cm3": 4.0, "median_gap_at_Γ_eV": {"r²SCAN+rVV10": 4.72, "rev-vdW-DF2": 4.17, "PBE0-D3(BJ)": 6.71, "r²SCAN": 4.83}}, "definitions": "A cell's path is the lowest that was found on which the gas can go on without end, in any one direction, through the periodic film. A window is a narrow place between two voids, and a top is a maximum of the energy along a path. The barrier to permeation is the highest top's energy minus the free gas's, and is negative where the whole path lies below that. The barrier to diffusion is that top's energy minus the cell's lowest site's, for a gas that has come to equilibrium among the sites. The gas has to stay whole, with no new covalent bond, though it may bind to a metal's ion, and H₂O, NH₃, HF and H₂ to any cation. Nothing here includes pinholes, cracks, grain boundaries, pores wider than a cell or transport after a reaction, any of which can carry far more in a real film. The potential searched the windows, dropping any hop in which the gas reacts, and it alone shows that a path joins up. DFT converged those of its tops that could be the highest, and their rivals, and then relaxed to both sides of the highest. A ring is a loop of the film's bonds at that top. The gas is followed in straight lines from the top to the minima on both sides, and may cross the smallest ring well before or after the top, which counts only if that ring is still whole. A larger ring is also named if one was found around the gas at the top. A top's lowest vibration is taken for the one along the path, and is left out. The gas's vibrations are harmonic, with the film held. One whose force constant is negative or under 0.05 eV/Å² is listed as soft, and is raised to that wherever it's used. The film's strain energy is that of its atoms as they stand, with the gas taken away, minus the relaxed film's. Two of the film's atoms count as bonded up to 0.33 Å beyond their covalent radii's sum, but not a metal to a metal, Si or Ge, nor two cations that only share an edge. A bond is listed as broken or made only if their distance also changes by more than 0.5 Å.", "cells_with_a_value": 5, "median_barrier_to_permeation_eV": {"r²SCAN+rVV10": 1.22, "rev-vdW-DF2": 1.32, "PBE0-D3(BJ)": 1.11, "r²SCAN": 1.27}, "methods_with_dispersion_agree_on_that": {"on_the_sign": true, "spread_eV": 0.21, "as_a_percent_of_r²SCAN+rVV10's": 17}, "median_barrier_to_diffusion_eV": {"r²SCAN+rVV10": 1.18, "rev-vdW-DF2": 1.25, "PBE0-D3(BJ)": 1.07, "r²SCAN": 1.17}, "r²SCAN+rVV10's_medians_with_the_gas's_zero-point_energy_eV": {"permeation": 1.3, "diffusion": 1.22}, "rough_permeability": {"about": "By transition-state theory at each cell's highest top alone: (kT/h) × (q_top/q_gas) × exp(−E/kT) × L²/(3V) ÷ RT. E is the barrier to permeation with no zero-point energy, L the path's repeat and V the cell's volume. q_top is the partition function of the gas's vibrations there, less the lowest, and q_gas the free ideal gas's in a unit volume, both from the bottoms of their wells. Every method takes r²SCAN+rVV10's vibrations. For a dilute gas, the flux through a film is this times the difference in pressure, divided by the thickness. It leaves out other paths and tops, tunnelling, the film's own motion and any change in the film on heating. It's therefore uncertain by a power of ten at best, and by many where the barrier is high, the film is cold or the cells differ.", "median_log10_of_mol_per_m_s_Pa": {"25 °C": {"r²SCAN+rVV10": -34.9, "rev-vdW-DF2": -36.6, "PBE0-D3(BJ)": -33.1, "r²SCAN": -35.7}, "200 °C": {"r²SCAN+rVV10": -27.0, "rev-vdW-DF2": -28.1, "PBE0-D3(BJ)": -25.9, "r²SCAN": -27.5}, "400 °C": {"r²SCAN+rVV10": -23.0, "rev-vdW-DF2": -23.8, "PBE0-D3(BJ)": -22.2, "r²SCAN": -23.4}, "900 °C": {"r²SCAN+rVV10": -19.0, "rev-vdW-DF2": -19.3, "PBE0-D3(BJ)": -18.5, "r²SCAN": -19.2}}, "r²SCAN+rVV10's_in_each_cell": {"25 °C": [-36.3, -30.3, -37.3, -34.9, -27.9], "200 °C": [-27.7, -24.1, -28.5, -27.0, -22.5], "400 °C": [-23.4, -20.9, -24.0, -23.0, -19.8], "900 °C": [-19.1, -17.7, -19.5, -19.0, -17.0]}}, "by_cell": {"cell 1": {"search": "The potential tried 74 windows and relaxed 33 hops among 28 sites, in 15,890 force calls. The path repeats after 16.1 Å. DFT was run at 3 of its 8 tops, and at 4 of rival paths.", "highest_top": {"energy_above_the_free_gas_eV": {"r²SCAN+rVV10": 1.32, "rev-vdW-DF2": 1.38, "PBE0-D3(BJ)": 1.3, "r²SCAN": 1.38}, "r²SCAN+rVV10": {"it_is": "a converged saddle", "zero-point_energy_above_the_free_gas's_eV": 0.08, "gas's_wavenumbers_per_cm": [510, 770], "nearest_contacts_Å": "He···O 2.11, He···O 2.12, He···Si 2.22, He···O 2.23, He···O 2.24, He···Si 2.31", "gas's_Bader_charge": -0.05, "from_its_centre_to_the_untouched_film's_nearest_atom_Å": 1.67, "film's_largest_move_Å": "O 0.47", "film's_strain_energy_eV": 0.32, "film's_bonds_changed": "none", "film's_atoms_within_4_Å_of_that_centre": "O 0.40 -2.04 0.38; O -0.64 1.98 -0.40; Si 0.90 -1.70 -1.11; O -1.86 -0.02 1.22; O 1.69 -0.35 -1.42; Si -1.45 1.52 0.96; O 1.61 1.23 1.28; Y 1.66 1.82 -0.76; Y -2.04 -1.81 -0.21; O -0.44 -1.88 -2.08; O -0.67 2.02 2.33; O -2.88 -0.03 -1.39; Si 0.95 1.76 2.61; O -1.19 1.01 -3.21; Y -2.44 2.10 -1.73; O -2.73 2.50 0.86; O 1.93 -2.86 -1.70"}}, "barrier_to_diffusion_eV": {"r²SCAN+rVV10": 1.3, "rev-vdW-DF2": 1.34, "PBE0-D3(BJ)": 1.29, "r²SCAN": 1.3}, "the_step_across_that_top_in_r²SCAN+rVV10": {"gas's_move_Å": 3.6, "film's_largest_move_Å": 0.4, "smallest_ring_found_that_the_gas_passes_through": "Y₂Si₂O₄", "top_above_the_minima_on_its_two_sides,_at_the_relaxations'_settings_eV": [1.05, 0.3]}}, "cell 2": {"search": "The potential tried 71 windows and relaxed 18 hops among 25 sites, in 10,256 force calls. The path repeats after 10.8 Å. DFT was run at 1 of its 4 tops, and at 0 of rival paths.", "highest_top": {"energy_above_the_free_gas_eV": {"r²SCAN+rVV10": 0.96, "rev-vdW-DF2": 1.04, "PBE0-D3(BJ)": 0.89, "r²SCAN": 1.01}, "r²SCAN+rVV10": {"it_is": "a converged saddle", "zero-point_energy_above_the_free_gas's_eV": 0.07, "gas's_wavenumbers_per_cm": [370, 700], "nearest_contacts_Å": "He···O 2.12, He···O 2.17, He···Y 2.23, He···O 2.42, He···O 2.62, He···O 2.65", "gas's_Bader_charge": -0.03, "from_its_centre_to_the_untouched_film's_nearest_atom_Å": 1.77, "film's_largest_move_Å": "O 0.40", "film's_strain_energy_eV": 0.34, "film's_bonds_changed": {"broken": {"Y–O": 1}}, "film's_atoms_within_4_Å_of_that_centre": "O 0.13 1.71 -1.24; O 0.67 -1.86 0.89; Y -1.53 -1.53 0.55; O -1.73 1.01 1.36; O -2.44 -0.18 -0.93; O 2.60 0.02 0.51; Si 1.98 -1.09 1.50; Si 0.64 0.82 -2.52; O -0.26 -0.51 -2.82; Y -2.01 2.12 -0.76; O 2.17 0.44 -2.16; Y 2.29 2.08 -0.35; O 1.67 -0.53 2.97; Si -2.19 0.54 2.83; O -2.05 -1.14 2.78; O 1.16 3.34 1.05; O -2.29 -2.95 -1.12"}}, "barrier_to_diffusion_eV": {"r²SCAN+rVV10": 0.92, "rev-vdW-DF2": 0.97, "PBE0-D3(BJ)": 0.86, "r²SCAN": 0.91}, "the_step_across_that_top_in_r²SCAN+rVV10": {"gas's_move_Å": 4.5, "film's_largest_move_Å": 0.2, "smallest_ring_found_that_the_gas_passes_through": "Y₃SiO₄", "top_above_the_minima_on_its_two_sides,_at_the_relaxations'_settings_eV": [0.63, 0.82]}}, "cell 3": {"search": "The potential tried 74 windows and relaxed 39 hops among 28 sites, in 20,521 force calls. The path repeats after 11.2 Å. DFT was run at 3 of its 9 tops, and at 6 of rival paths.", "highest_top": {"energy_above_the_free_gas_eV": {"r²SCAN+rVV10": 1.37, "rev-vdW-DF2": 1.42, "PBE0-D3(BJ)": 1.34, "r²SCAN": 1.44}, "r²SCAN+rVV10": {"it_is": "a converged saddle", "zero-point_energy_above_the_free_gas's_eV": 0.07, "gas's_wavenumbers_per_cm": [360, 810], "nearest_contacts_Å": "He···O 2.04, He···O 2.06, He···Y 2.33, He···O 2.35, He···Si 2.53, He···O 2.56", "gas's_Bader_charge": -0.04, "from_its_centre_to_the_untouched_film's_nearest_atom_Å": 1.42, "film's_largest_move_Å": "O 2.15", "film's_strain_energy_eV": 0.55, "part_of_that_which_stays_once_the_film_is_relaxed_without_the_gas_eV": 0.04, "film's_bonds_changed": {"broken": {"Y–O": 4}, "made": {"Y–O": 6}}, "film's_atoms_within_4_Å_of_that_centre": "O -1.35 0.08 -1.52; O 1.04 -0.40 1.74; Y 2.11 0.96 0.22; O 1.21 0.76 -1.87; Si -2.43 0.58 -0.40; O -2.31 -0.04 1.10; Si -0.21 0.40 -2.61; Si 0.77 -1.99 1.95; O 0.65 -2.96 0.61; O 1.14 2.95 -0.13; Y -0.88 0.13 3.09; O -2.31 2.20 -0.47; O -0.69 -2.15 2.64; O 3.38 -0.39 -1.05; O 0.14 -0.95 -3.43; Y -0.93 3.60 0.51; O 1.74 -2.89 -1.83; O -2.53 -2.39 -1.63; O -0.47 1.80 -3.39; Si 1.95 -3.35 -0.30; O -1.65 2.28 2.70; O 2.19 2.38 2.22"}}, "barrier_to_diffusion_eV": {"r²SCAN+rVV10": 1.34, "rev-vdW-DF2": 1.35, "PBE0-D3(BJ)": 1.29, "r²SCAN": 1.35}, "the_step_across_that_top_in_r²SCAN+rVV10": {"gas's_move_Å": 4.0, "film's_largest_move_Å": 0.8, "smallest_ring_found_that_the_gas_passes_through": "Y₂Si₂O₄", "top_above_the_minima_on_its_two_sides,_at_the_relaxations'_settings_eV": [1.01, 0.81]}}, "cell 4": {"search": "The potential tried 74 windows and relaxed 41 hops among 32 sites, in 22,293 force calls. The path repeats after 11.1 Å. DFT was run at 1 of its 7 tops, and at 8 of rival paths.", "highest_top": {"energy_above_the_free_gas_eV": {"r²SCAN+rVV10": 1.22, "rev-vdW-DF2": 1.32, "PBE0-D3(BJ)": 1.11, "r²SCAN": 1.27}, "r²SCAN+rVV10": {"it_is": "a converged saddle", "zero-point_energy_above_the_free_gas's_eV": 0.08, "gas's_wavenumbers_per_cm": [590, 670], "nearest_contacts_Å": "He···O 2.09, He···O 2.13, He···O 2.14, He···Y 2.32, He···Y 2.34, He···Si 2.56", "gas's_Bader_charge": -0.04, "from_its_centre_to_the_untouched_film's_nearest_atom_Å": 1.88, "film's_largest_move_Å": "O 0.95", "film's_strain_energy_eV": 0.32, "film's_bonds_changed": {"broken": {"Y–O": 1}, "made": {"Y–O": 2}}, "film's_atoms_within_4_Å_of_that_centre": "O 0.33 1.36 -1.55; O -0.62 0.89 1.83; O -0.16 -2.08 -0.46; Y 0.86 2.08 0.54; Y -1.57 -1.20 1.27; Si 1.21 -2.21 0.48; O 0.69 -1.59 1.90; O 2.28 -1.19 -0.25; Y 1.30 -0.72 -2.37; O -2.78 -1.55 -0.64; O 2.88 1.92 -0.28; O -1.07 3.28 0.62; O -3.16 1.45 0.52; Si -0.37 2.54 -2.41; Si -0.83 1.10 3.40; O -0.60 -1.55 -3.32; Y -1.60 -2.98 -1.88"}}, "barrier_to_diffusion_eV": {"r²SCAN+rVV10": 1.18, "rev-vdW-DF2": 1.25, "PBE0-D3(BJ)": 1.07, "r²SCAN": 1.17}, "the_step_across_that_top_in_r²SCAN+rVV10": {"gas's_move_Å": 6.0, "film's_largest_move_Å": 0.8, "smallest_ring_found_that_the_gas_passes_through": "Y₃O₃", "top_above_the_minima_on_its_two_sides,_at_the_relaxations'_settings_eV": [1.07, 0.97]}}, "cell 5": {"search": "The potential tried 71 windows and relaxed 14 hops among 22 sites, in 7,609 force calls. The path repeats after 11.6 Å. DFT was run at 2 of its 5 tops, and at 0 of rival paths.", "highest_top": {"energy_above_the_free_gas_eV": {"r²SCAN+rVV10": 0.82, "rev-vdW-DF2": 0.88, "PBE0-D3(BJ)": 0.79, "r²SCAN": 0.87}, "r²SCAN+rVV10": {"it_is": "a converged saddle", "zero-point_energy_above_the_free_gas's_eV": 0.07, "gas's_wavenumbers_per_cm": [420, 660], "nearest_contacts_Å": "He···O 2.19, He···O 2.19, He···Y 2.25, He···O 2.37, He···O 2.38, He···Si 2.44", "gas's_Bader_charge": -0.04, "from_its_centre_to_the_untouched_film's_nearest_atom_Å": 1.92, "film's_largest_move_Å": "O 0.31", "film's_strain_energy_eV": 0.18, "film's_bonds_changed": "none", "film's_atoms_within_4_Å_of_that_centre": "O -0.07 -2.14 0.46; O -1.20 1.15 -1.43; Y 1.91 -1.16 0.17; O -0.39 2.13 0.95; O 2.09 1.11 0.27; Si -1.69 1.75 0.00; O -2.49 0.66 0.93; Si 1.19 2.35 0.77; Si -0.34 -2.38 2.00; O 0.81 -1.52 2.86; O -2.23 -1.88 -1.75; Y -3.02 -1.62 0.29; O -1.87 -1.80 2.32; O 2.77 -1.38 -1.89; O 1.95 0.91 -2.95; O 1.43 3.36 -0.56; Y -2.62 0.01 -2.84; Y -0.07 2.04 -3.30; O -0.78 0.31 3.80"}}, "barrier_to_diffusion_eV": {"r²SCAN+rVV10": 0.77, "rev-vdW-DF2": 0.81, "PBE0-D3(BJ)": 0.76, "r²SCAN": 0.77}, "the_step_across_that_top_in_r²SCAN+rVV10": {"gas's_move_Å": 3.9, "film's_largest_move_Å": 0.2, "smallest_ring_found_that_the_gas_passes_through": "Y₂Si₃O₅", "larger_ring_found_around_the_gas_at_the_top": "Y₃Si₃O₆", "top_above_the_minima_on_its_two_sides,_at_the_relaxations'_settings_eV": [0.29, 0.66]}}}, "run_times": ["r²SCAN+rVV10 relaxation and vibrations of the free gas, in VASP (1 atoms): 45 s on 16 vCPUs (AMD EPYC).", "single points in r²SCAN+rVV10, then rev-vdW-DF2, then r²SCAN, then PBE0-D3(BJ), in VASP, 16 runs (1 to 111 atoms): 185 to 3,004 s each on 16 vCPUs (AMD EPYC, Intel Xeon).", "r²SCAN+rVV10 relaxation of the film alone, in VASP, 9 runs (110 atoms): 250 to 1,769 s each on 16 vCPUs (AMD EPYC, Intel Xeon).", "the search for sites and paths with the learned potential PET-MAD-S 1.6, 5 runs (111 atoms): 1,271 to 2,901 s each on 16 vCPUs (AMD EPYC, Intel Xeon).", "r²SCAN+rVV10 relaxation of the gas at a site, in VASP, 19 runs (111 atoms): 211 to 722 s each on 16 vCPUs (AMD EPYC, Intel Xeon).", "r²SCAN+rVV10 search for the saddle at a top, in VASP, 28 runs (111 atoms): 360 to 2,164 s each on 16 vCPUs (AMD EPYC, Intel Xeon).", "r²SCAN+rVV10 relaxations from both sides of the highest top, in VASP, 5 runs (111 atoms): 1,543 to 3,308 s each on 16 vCPUs (AMD EPYC).", "single points in r²SCAN+rVV10, in VASP, 10 runs (110 atoms): 297 to 445 s each on 16 vCPUs (AMD EPYC, Intel Xeon).", "r²SCAN+rVV10 vibrations of the gas in the held film, in VASP, 10 runs (111 atoms): 339 to 1,314 s each on 16 vCPUs (AMD EPYC, Intel Xeon)."]}